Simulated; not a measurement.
{"formula": "Tl2ZnVF6", "space_group": "Fm-3m", "property": "relaxed structure and formation energy", "method": {"name": "r²SCAN+U (U = 1 eV on V)", "program": "our DFT code", "known_error": "On oxides and halides with a U in our tests, it missed measured formation enthalpies by 0.03 eV per atom and volumes by 1% on average. Its competing phases and elements may have used any of our builds. Put on one zero, their energies agreed within 0.13 meV per atom in nine of ten, but about one magnetic run in fifty ended in another state."}, "notes": ["A learned potential took the relaxation's first steps, and DFT finished it. No distortion of lower symmetry was looked for, except any that an order of spins or orbitals brings, so the crystal may be unstable against one.", "The values with spin–orbit coupling rest on a further run, with no atom moved and the spins started along c. All the others leave it out. In our tests on six compounds, our DFT code and VASP differed by 0.01 eV per atom on average in the coupling's effect on the formation energy.", "The hull is built from a list of measured and predicted phases of these elements, in the same method. Most of those were relaxed by a learned potential and then loosely by DFT, which in a few left the potential's cell as it was.", "The energies of the metals with a U, and of O₂, F₂ and Cl₂, each have a shift that is fitted to measured formation enthalpies.", "In our tests on fluorides of Cr and Co, the method favoured the metal's higher valence by about 0.2 eV per metal atom, which bears on the energy above the hull.", "The formation energy is relative to hcp Tl, hcp Zn, V's fitted energy and F₂'s fitted energy.", "Our list of phases has no other structure of this formula, so none was compared.", "In our tests on five chlorides and bromides, the gap in r²SCAN with a U was up to 1.5 eV too narrow. We have tested no fluoride, whose gap may be several eV too narrow.", "With spin–orbit coupling a gap in r²SCAN+U is usually too narrow, so it needn't be nearer the real one than the gap without.", "r²SCAN+U can choose the wrong magnetic order, or give one to a crystal that really has none."], "caution": "Some of these results are doubtful; see the notes after them.", "values": {"formation_energy_eV_per_atom": -2.483, "energy_above_hull_meV_per_atom": 2, "band_gap_eV": 1.57, "gap_is_direct": true, "least_direct_gap_eV": 1.57, "density_g_per_cm3": 7.39, "volume_Å3_per_atom": 14.36, "magnetic_order": "ferromagnetic", "kind_of_order_is_decided_in_this_method": false, "net_moment_μB_per_formula_unit": 3.0, "formation_energy_with_spin_orbit_eV_per_atom": -2.444, "band_gap_with_spin_orbit_eV": 1.4, "dimensions_of_bonding": 3, "is_polar": false, "nearest_neighbours_Å": {"Zn–F": 2.05, "V–F": 2.11, "Tl–F": 2.94}, "neighbours": {"Tl": "12 F at 2.94 Å [TlF₁₂ cuboctahedron]", "Zn": "6 F at 2.05 Å [ZnF₆ octahedron]", "V": "6 F at 2.11 Å [VF₆ octahedron]", "F": "1 Zn at 2.05 Å, 1 V at 2.11 Å (Zn–F–V 180°) and 4 Tl at 2.94 Å"}, "shortest_distances_of_other_pairs_Å": {"Tl–Zn": 3.6, "Tl–V": 3.6}, "lowest_mixture_of_other_formulas": [{"formula": "TlVF3", "space_group": "Pm-3m", "share_of_atoms": 0.5, "formation_energy_eV_per_atom": -2.61, "structure_is_by_analogy": true}, {"formula": "TlZnF3", "space_group": "Pm-3m", "share_of_atoms": 0.5, "formation_energy_eV_per_atom": -2.36, "structure_is_from": "the Materials Project"}], "energy_above_that_mixture_meV_per_atom": 2}, "structure": {"cell": {"a": 8.312}, "sites": [["Tl", "8c", 0.25, 0.25, 0.25], ["Zn", "4a", 0, 0, 0], ["V", "4b", 0.5, 0.5, 0.5], ["F", "24e", 0.2464, 0, 0]], "relaxed_in": "r²SCAN+U (U = 1 eV on V)", "before_relaxation": {"source": "a calculated one from the Alexandria database", "space_group": "Fm-3m", "cell": {"a": 8.473}, "sites": [["Tl", "8c", 0.25, 0.25, 0.25], ["Zn", "4a", 0, 0, 0], ["V", "4b", 0.5, 0.5, 0.5], ["F", "24e", 0.2464, 0, 0]]}}, "notes_on_the_results": {"notes": ["The lowest orders that were compared lie within 1 meV per magnetic atom of each other, so in this method the crystal would order only below about 10 K, if at all, unless other pairs of spins couple more strongly.", "Through its 12 F, Tl shares faces with 6 Tl, 4 Zn and 4 V, and corners with 12 Tl. Through its 6 F, Zn shares faces with 8 Tl, and corners with 6 V. Through its 6 F, V shares faces with 8 Tl, and corners with 6 Zn.", "The magnetic order is undecided, since the lowest states are too close to rank with confidence.", "The gap depends on the order: in r²SCAN+U and on the same k-points, another state, with opposed spins and no net moment, has a gap that is 0.09 eV wider.", "Occupations of the d shells' natural orbitals, out of 1 for each spin, with U = 1 eV on V: V, majority 0.99 × 3, 0.10 × 2 and minority 0.09 × 2, 0.03 × 3.", "The band gap is direct, at X. Both edges of the gap belong to the majority spin."]}, "run_times": {"relaxation_and_ground_state": ["The learned potential PET-OMat, first guess at the structure, which DFT may not use (10 atoms): 8 s on 4 vCPUs (Intel Xeon).", "Our DFT code, r²SCAN+U single point, 4 runs (spin-polarised): from 7 s (10 atoms, 4×4×4 k-mesh, light settings) to 15 s (20 atoms, 32 k-points, light settings) on 4 vCPUs (Intel Xeon), summing to 40 s.", "Our DFT code, r²SCAN+U relaxation (10 atoms, 4×4×4 k-mesh, spin-polarised, 6 steps): 20 s on 4 vCPUs (Intel Xeon).", "Our DFT code, r²SCAN+U relaxation, 3 runs (spin-polarised, 2 steps): from 5 s (10 atoms, 7×7×7 k-mesh) to 16 s (20 atoms, 256 k-points) on 16 vCPUs, summing to 28 s.", "Our DFT code, r²SCAN+U single point (10 atoms, 4×4×4 k-mesh, light settings): 4 s on 4 vCPUs (Intel Xeon).", "Our DFT code, r²SCAN+U single point with band energies, 4 runs (10 atoms, spin-polarised): from 10 s (4×4×4 k-mesh, bands at 8 k-points) to 22 s (8×8×8 k-mesh, bands at 21 k-points) on 4 vCPUs (Intel Xeon), summing to 66 s.", "Our DFT code, r²SCAN+U+SOC single point with band energies (10 atoms, 4×4×4 k-mesh, bands at 8 k-points): 23 s on 4 vCPUs (Intel Xeon).", "Our DFT code, r²SCAN+U+SOC single point with band energies (10 atoms, 4×4×4 k-mesh, with a search for the band edges over many further k-points): 17 s on 16 vCPUs (Intel Xeon).", "Together these used 23 vCPU-minutes."]}}